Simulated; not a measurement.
{"formula": "SrLa2SnC", "space_group": "P4/mmm", "property": "optical response and colour of a metal", "method": {"name": "r²SCAN", "program": "dft", "known_error": "In our tests on 21 metals, its reflectance near 633 nm missed the measured one by 4 percentage points in the median, but by 19 to 28 in copper, TiN and AuAl₂, and in an earlier test by 38 in VN."}, "notes": ["The spectrum is that of independent particles, without local fields or spin–orbit coupling. The free electrons' damping isn't calculated, but taken as 0.1 eV. The transitions between bands are smeared by 0.1 eV, and their lifetimes, which would smooth peaks and dips, are left out.", "A reflectance is a flat surface's at normal incidence, and the colour is that of its mirror reflection in daylight. They and ε are means over polarisations. The film is free-standing and has that mean ε, and the sunlight is AM1.5G. The sphere is far smaller than the wavelength, and a value for a range is a mean over photon energy. The dip is the lowest clear local minimum from 390 to 750 nm, and its place is only rough.", "r²SCAN misplaces the f levels of La, so the transitions from or to them are unreliable.", "The lowest plasmon is taken as the first energy at which ε₁ rises through zero with an ε₂ under 2, or under 5 if that zero is sharp. The strongest peak of energy loss can lie far higher."], "values": {"unscreened_plasma_energy_of_free_electrons_eV": 1.52, "least_unscreened_plasma_energy_over_polarisations_eV": 1.38, "polarisation_of_plasmon_and_onset": "across c", "lowest_plasmon_eV": 6.91, "interband_onset_eV": null, "reflectance_percent": {"450 nm": 47, "550 nm": 41, "633 nm": 40, "650 nm": 40}, "permittivity_at_633_nm": {"ε1": 6.7, "ε2": 12}, "dip_in_reflectance": {"wavelength_nm": 600, "reflectance_percent": 39}, "interband_ε2": {"0.5 eV": 24, "0.75 eV": 17, "1 eV": 16, "1.25 eV": 15, "1.5 eV": 14, "2 eV": 12, "3 eV": 13, "5 eV": 5.4}, "colour_CIELAB": {"L*": 70, "a*": 1, "b*": -6, "C*": 6}, "sunlight_absorbed_by_an_opaque_piece_percent": 57, "daylight_through_a_10_nm_film_percent": 33, "width_of_hyperbolic_range_eV": 0.0, "absorption_of_a_small_sphere_in_water_um2_per_um3": {"400 to 700 nm": 14, "700 to 1350 nm": 6.0}, "mean_interband_ε2_from_800_to_2500_nm": 16}, "structure": {"cell": {"a": 5.209, "c": 5.345}, "sites": [["Sr", "1a", 0, 0, 0], ["La", "2e", 0, 0.5, 0.5], ["Sn", "1c", 0.5, 0.5, 0], ["C", "1b", 0, 0, 0.5]], "relaxed_in": "r²SCAN", "starting_structure": "a calculated one from the Alexandria database"}, "ground_state": {"method": "r²SCAN", "program": "dft", "energy_above_hull_meV_per_atom": 80, "magnetic_order": "none"}, "notes_on_the_results": {"notes": ["The free electrons' plasma energy is 1.52 eV (1.6 across c and 1.4 along c). The plasmon is given for light polarised across c, where the crystal conducts best. That polarisation's ε₁ first rises through zero at 0.29 eV, but with an ε₂ of 56 that is too damped to count as a plasmon. The lowest zero that is sharp, or has little loss, is the plasmon at 6.91 eV. By axis, the lowest plasmons are: 6.91 eV (a zero at 0.29 eV is too damped) across c and 6.55 eV (a zero at 0.33 eV is too damped) along c.", "Up to 8 eV, the mean ε₂ of the transitions between bands has local peaks of 16 at 2.7 eV and 3.8 at 7.3 eV. For light polarised across c, the ε₂ of the transitions between bands is already over 1 at 0.3 eV, the lowest energy that is looked at, so no onset is given. A clear window, in which it stays under 1 just above the plasmon, is looked for only where the plasmon lies under 5 eV.", "The absorption of a small sphere of it in water has no strong, clear peak between 0.5 and 5 eV, but rises to 98 μm² per μm³ by 5 eV. The sphere's plasmon needs ε₁ near −3.5 and a small ε₂.", "From 7.20 eV to 8 eV, the highest that is looked at, ε₁ is negative for one polarisation and positive for another, and that is the widest of several such stretches. But to count as hyperbolic it has to be larger in size than ε₂ in both, and no such range is 0.05 eV wide. Within that stretch it comes nearest at 7.99 eV, where ε is −2.2 + 2.5i across c and 1.1 + 2.2i along c."]}, "run_times": {"this_property": ["r²SCAN single point with independent-particle optics (5 atoms, 392 k-points, 196-point k-mesh for the optics, 95 bands, k·p interpolation between the k-points): 77 s on 4 vCPUs (Intel Xeon)."]}}